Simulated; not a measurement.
{"material": "amorphous Ge₃₇In₁₈Se₄₅", "family": "selector and phase-change alloys", "design": {"base": "Se", "second": "Ge", "second_percent": 37, "third": "In", "third_percent": 18, "fourth": null, "fourth_percent": 0}, "nominal_atomic_percent": {"Ge": 37.0, "In": 18.0, "Se": 45.0}, "method": "One cell of this glass, which learned potentials quenched from the melt and DFT then relaxed. One cell's values scatter about the glass's. The melts were cooled under a load, which was chosen to bring six trial glasses near their measured densities. So fast a quench leaves more disorder than a real glass has, and the composition may really crystallise or unmix. VASP then calculated the cells in r²SCAN+rVV10 at one k-point, without spin. A cell counts as relaxed if no force is over 0.15 eV/Å. A learned potential proposes how the ions follow a strain or a field, and directions in which it slides are pinned. That can leave one cell's modulus a fifth too high. The moduli are Voigt's averages, an upper bound. Neighbours are counted within 0.4 Å of the sum of their covalent radii but not across four-membered rings, and their means are over the atoms. The mean bond length averages each kind of bond's median. The formation energy is from the elements' crystals and molecules, whose runs had their own cutoff and k-meshes, with no correction. The electrons' responses are plain r²SCAN's. The spectrum is of independent electrons on a finer mesh, with the empty bands raised by HSE06's shift. Tauc's line is fitted where α is 100,000 to 400,000 per cm. The index is at 1550 nm, from that spectrum alone. The index leaves out the defects' absorption, below the Tauc gap or under 0.25 eV in r²SCAN. A nearly gapless cell's index can be a fifth from the others'.", "check_against_measurements": {"summary": "Against measurements on chalcogenide films and glasses, this method's mean error, and its root-mean-square error in a change, were: density 3% low and 4% (32 cases, and 1 with no value); Young's modulus 14% low and 20% (32 cases); index 7% high and 11% (18 cases); dielectric constant κ 4% high and 24% (8 cases, and 2 with no value); Tauc gap 22% low and 29% (27 cases). Over amorphous materials of all sorts, they were 1% high and 2% for 50 bond lengths, and 1% high and 13% for 53 coordination numbers. Between like materials the Tauc gap did no better than predicting no change. There were too few cases to judge dielectric constant κ. No formation energy or thermal conductivity was compared.", "properties": {"density": {"bar": "met", "least_change_taken_as_resolved": "10%"}, "Young's modulus": {"bar": "missed, with an error in a change of 20%, against a bar of 13% and 44% for predicting no change", "least_change_taken_as_resolved": "22%"}, "refractive index": {"bar": "missed, with an error in a change of 11%, against a bar of 3.5% and 22% for predicting no change", "least_change_taken_as_resolved": "13%"}, "mean bond length": {"bar": "missed, with an error in a change of 2.7% among films, against a bar of 2% and 22% for predicting no change", "least_change_taken_as_resolved": "4%"}, "mean coordination number": {"bar": "missed, with an error in a change of 13% (15% among films), against a bar of 10% and 69% for predicting no change", "least_change_taken_as_resolved": "17%"}}, "failed": {"Tauc gap, between like materials": "an error in a change of 29%, against a bar of 9% and 24% for predicting no change"}}, "atoms_in_the_cell": {"Ge": 37, "In": 18, "Se": 45}, "density_g_per_cm3": 5.272, "youngs_modulus_gpa": 36.927, "mean_coordination": 3.34, "mean_bond_length_angstrom": 2.58, "formation_energy_ev_per_atom": -0.241, "static_dielectric_constant": 23.298, "refractive_index": 3.902, "tauc_gap_ev": 0.671, "bulk_modulus_gpa": 29.636, "shear_modulus_gpa": 14.287, "electronic_dielectric_constant": 12.835, "hse06_gap_between_levels_at_gamma_ev": 0.745, "failures": [], "structure_from_the_learned_potential": {"cubic_cell_side_angstrom": 13.745, "positions_angstrom": {"Ge": [[6.758, 10.047, 11.016], [2.205, 7.21, 12.79], [4.349, 12.317, 4.344], [7.298, 6.952, 7.753], [11.395, 1.333, 11.84], [12.484, 5.205, 2.478], [9.513, 0.172, 3.303], [9.257, 10.198, 8.191], [4.219, 7.914, 5.808], [7.677, 8.57, 5.8], [9.688, 11.954, 13.289], [9.683, 7.698, 11.055], [13.742, 2.207, 12.107], [13.547, 5.635, 10.46], [7.351, 4.427, 12.274], [12.879, 11.437, 3.911], [6.373, 0.985, 1.079], [8.982, 4.833, 8.621], [5.47, 9.069, 12.949], [12.682, 8.934, 3.067], [6.025, 2.605, 6.766], [11.299, 9.286, 7.088], [7.891, 12.192, 11.653], [2.352, 5.305, 7.089], [0.415, 11.704, 12.084], [5.824, 0.446, 3.526], [8.811, 0.172, 0.876], [8.012, 8.569, 9.503], [11.437, 13.048, 7.004], [11.882, 12.764, 12.549], [4.504, 10.392, 2.858], [9.255, 12.136, 9.624], [5.629, 3.131, 13.593], [5.885, 8.823, 4.177], [13.08, 8.379, 8.671], [5.7, 10.99, 0.813], [10.036, 8.09, 5.28]], "In": [[5.659, 4.913, 3.767], [1.757, 11.026, 0.845], [1.562, 4.309, 13.427], [9.242, 5.436, 0.13], [5.908, 0.353, 10.468], [9.723, 1.6, 9.824], [12.262, 1.831, 1.695], [9.782, 10.314, 1.556], [4.278, 4.639, 10.334], [13.275, 7.64, 12.847], [10.268, 4.359, 3.84], [2.243, 0.449, 1.259], [13.013, 3.11, 7.788], [1.438, 13.264, 9.058], [4.355, 7.148, 0.86], [2.336, 1.31, 5.837], [3.066, 9.259, 9.462], [4.687, 11.464, 6.877]], "Se": [[3.143, 9.588, 12.299], [2.733, 8.839, 2.457], [10.485, 5.851, 5.956], [10.388, 11.684, 3.923], [11.792, 8.885, 10.909], [1.444, 0.213, 11.609], [0.679, 3.313, 10.018], [2.62, 9.537, 6.647], [11.94, 5.486, 0.097], [10.456, 2.814, 7.601], [10.356, 8.029, 2.854], [13.649, 0.527, 7.198], [12.954, 5.947, 8.156], [3.924, 3.559, 7.996], [7.656, 10.85, 6.506], [7.461, 11.537, 2.311], [8.105, 0.078, 8.378], [2.31, 6.61, 10.393], [4.935, 13.144, 13.718], [11.569, 12.786, 9.47], [3.274, 5.945, 4.812], [7.791, 0.627, 4.88], [12.874, 11.0, 6.398], [8.838, 7.993, 13.304], [7.146, 4.568, 5.853], [0.181, 6.89, 3.345], [12.87, 9.671, 0.778], [3.843, 2.647, 12.045], [6.021, 6.209, 11.405], [11.193, 1.762, 4.113], [10.209, 2.241, 0.047], [3.665, 0.109, 7.869], [7.477, 3.148, 10.221], [8.281, 4.155, 2.242], [0.459, 3.466, 2.22], [4.585, 2.328, 4.597], [4.281, 4.41, 1.452], [0.795, 10.839, 9.693], [2.105, 13.085, 4.117], [0.948, 3.601, 5.804], [6.479, 7.178, 2.598], [4.909, 7.296, 8.034], [5.01, 11.115, 9.594], [12.918, 13.208, 1.043], [10.322, 5.419, 10.713]]}}, "structure_relaxed_by_dft": {"cubic_cell_side_angstrom": 13.78, "positions_angstrom": {"Ge": [[6.742, 10.086, 11.083], [2.262, 7.278, 12.893], [4.161, 12.479, 4.386], [7.338, 7.312, 7.742], [11.473, 1.384, 11.759], [12.529, 5.2, 2.67], [9.493, 0.118, 3.191], [9.4, 10.346, 8.29], [4.089, 7.903, 5.86], [7.614, 8.876, 5.827], [9.706, 12.046, 13.258], [9.764, 7.687, 11.156], [0.062, 2.186, 12.155], [13.631, 5.603, 10.606], [7.303, 4.454, 12.377], [12.928, 11.42, 3.967], [6.457, 1.07, 1.049], [8.591, 5.096, 7.728], [5.46, 9.142, 13.036], [12.667, 8.915, 3.159], [6.033, 2.311, 6.773], [11.344, 9.307, 7.108], [7.851, 12.295, 11.635], [2.434, 5.237, 7.088], [0.378, 11.699, 12.112], [5.775, 0.413, 3.401], [8.894, 0.304, 0.739], [8.146, 8.685, 9.589], [11.469, 13.29, 7.04], [11.915, 12.858, 12.54], [4.304, 10.496, 2.885], [9.341, 12.353, 9.657], [5.579, 3.193, 13.646], [5.727, 9.006, 4.29], [13.121, 8.36, 8.702], [5.644, 11.012, 0.883], [9.936, 8.218, 5.305]], "In": [[5.798, 4.945, 3.744], [1.714, 11.06, 0.909], [1.478, 4.346, 13.528], [9.378, 5.418, 13.722], [5.788, 0.304, 10.405], [9.75, 1.956, 9.781], [12.331, 1.859, 1.7], [9.763, 10.258, 1.398], [4.357, 4.675, 10.32], [13.333, 7.677, 12.914], [10.211, 4.308, 3.894], [2.305, 0.538, 1.072], [13.173, 3.004, 7.838], [1.657, 13.214, 9.112], [4.447, 7.218, 0.94], [2.315, 1.277, 5.792], [3.013, 9.177, 9.433], [4.786, 11.092, 6.836]], "Se": [[3.124, 9.643, 12.389], [2.687, 8.754, 2.533], [10.415, 5.934, 6.051], [10.408, 11.686, 3.787], [11.826, 8.946, 10.996], [1.521, 0.142, 11.674], [0.786, 3.312, 10.07], [2.192, 9.042, 6.793], [12.068, 5.537, 0.295], [10.683, 2.69, 7.448], [10.363, 8.0, 2.926], [0.052, 0.419, 7.284], [12.997, 5.926, 8.31], [4.03, 3.489, 8.01], [7.856, 11.102, 6.601], [7.467, 11.384, 2.34], [8.186, 0.235, 8.382], [2.347, 6.636, 10.471], [5.035, 13.182, 13.724], [11.669, 12.952, 9.496], [3.399, 5.839, 4.823], [7.755, 0.473, 4.779], [12.857, 11.07, 6.438], [8.844, 8.051, 13.399], [7.375, 4.159, 5.765], [0.137, 6.903, 3.595], [12.856, 9.673, 0.858], [3.804, 2.755, 12.065], [6.149, 6.247, 11.296], [11.149, 1.712, 4.077], [10.304, 2.309, 0.012], [3.743, 13.746, 7.689], [7.383, 2.827, 10.629], [8.293, 4.216, 2.177], [0.493, 3.486, 2.35], [4.655, 2.327, 4.611], [4.282, 4.46, 1.506], [0.795, 10.833, 9.716], [1.926, 13.314, 3.873], [0.957, 3.593, 5.808], [6.533, 7.31, 2.763], [4.953, 7.235, 8.035], [4.955, 11.016, 9.713], [13.006, 13.28, 0.982], [10.349, 5.436, 10.954]]}}, "run_times": ["melt and quench on a learned NEP in LAMMPS, and an anneal on PET-MAD-S 1.6, 6 runs (100 atoms): 1,089 to 1,172 s each on 4 vCPUs (AMD EPYC).", "r²SCAN+rVV10 relaxation in VASP, 6 runs (100 atoms): 750 to 1,292 s each on 16 vCPUs (AMD EPYC, Intel Xeon).", "r²SCAN response to a field in VASP, 2 runs (100 atoms): 2,235 to 3,291 s each on 16 vCPUs (AMD EPYC).", "r²SCAN+rVV10 force constants in VASP, 2 runs (100 atoms): 507 to 877 s each on 16 vCPUs (AMD EPYC).", "r²SCAN+rVV10 elastic constants in VASP, 6 runs (100 atoms): 810 to 2,000 s each on 16 vCPUs (AMD EPYC, Intel Xeon).", "HSE06 levels in VASP, 4 runs (100 atoms): 125 to 706 s each on 16 vCPUs (AMD EPYC, Intel Xeon).", "r²SCAN optical spectrum in VASP, 4 runs (100 atoms): 316 to 595 s each on 16 vCPUs (AMD EPYC, Intel Xeon).", "r²SCAN response to a field in VASP, with no result, 2 runs: 86 to 139 s each on 16 vCPUs (AMD EPYC)."]}